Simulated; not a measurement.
{"formula": "NaBaUN3", "space_group": "C2/c", "property": "refractive index and optical absorption", "method": {"name": "r²SCAN by independent particles, moved to HSE06's gap, without excitons, local fields, phonons or spin–orbit coupling", "program": "dft", "known_error": "In our tests on 54 crystals with direct gaps over 1.2 eV, it missed the refractive index measured below the gap by 3% on average, while Abbe numbers were about a quarter too high, and absorption near the edge was often only half the measured."}, "notes": ["The onsets share the error of HSE06's gap. In our three tests on gaps that end in an empty f level, HSE06 without spin–orbit coupling lay 0 to 1.1 eV above the measured optical gap.", "The remaining notes are on the crystal's structure and ground state.", "In our tests against measurement, r²SCAN bound U₂N₃ too strongly, by 0.12 to 0.15 eV per atom, though it had UN's formation energy right.", "The gap in r²SCAN is typically 20 to 30% too narrow, by our tests.", "With spin–orbit coupling a gap in r²SCAN is usually too narrow, so it needn't be nearer the real one than the gap without."], "caution": "Some of these results are doubtful; see the notes after them.", "values": {"refractive_index_at_long_wavelengths": 2.46, "electronic_permittivity": 6.05, "refractive_index_at_589_nm": 2.72, "refractive_index_at_589_nm_by_polarisation": {"nearly perpendicular to the bc plane": 2.42, "along b": 2.79, "at 7° from c": 2.92}, "birefringence_at_long_wavelengths": 0.401, "birefringence_at_589_nm": 0.507, "abbe_number": null, "onset_of_direct_absorption_at_1_per_μm_eV": 2.41, "onset_above_band_gap_eV": 0.37, "onset_of_direct_absorption_at_10_per_μm_eV": 2.71, "direct_absorption_at_589_nm_per_μm": 0, "efficiency_of_an_ideal_solar_cell_0.5_μm_thick_by_direct_absorption_percent": 12.5}, "structure": {"cell": {"a": 5.936, "b": 12.358, "c": 5.985, "beta": 101.99}, "sites": [["Na", "4e", 0, 0.0675, 0.25], ["Ba", "4e", 0, 0.7506, 0.25], ["U", "4e", 0, 0.4321, 0.25], ["N", "4e", 0, 0.2711, 0.25], ["N", "8f", 0.1942, 0.4454, 0.9975]], "relaxed_in": "r²SCAN", "starting_structure": "a calculated one from the Alexandria database"}, "ground_state": {"method": "r²SCAN", "program": "dft", "energy_above_hull_meV_per_atom": 32, "magnetic_order": "none"}, "notes_on_the_results": {"notes": ["Every transition is moved up by 0.98 eV, which makes the least direct gap 2.17 eV, as in HSE06. The band gap in HSE06 is 2.04 eV, and without phonons nothing is absorbed between the two.", "The transition across r²SCAN's least direct gap, at Γ, is forbidden or nearly so: its Kane energy 2|p|²/m is under 0.01 eV. No transition at that point up to 3.0 eV higher has a mean Kane energy of 1 eV.", "Some polarisation reaches 1 per μm at 2.38 eV, and at 2.54 eV all of them do, a spread of 0.15 eV. The first polarisation lies at 43° from c and the last at 37° from c, 80° apart.", "Up to 9 eV, the mean ε₂, smoothed by 0.1 eV, has peaks of 4.8 at 3.1 eV and 6.8 at 4.9 eV.", "The mean index rises by 0.3946 from 656 to 486 nm, for an Abbe number of 4.4, which doesn't count, since the crystal absorbs at or near those wavelengths.", "Sunlight (AM1.5G) offers 13.7 mA/cm² above the band gap of 2.04 eV, of which a film 500 nm thick on a mirror, with no reflection at its front, absorbs 7.9 by direct transitions. With only the radiative loss of a perfect absorber with that gap, a film's efficiency would be 12.5%.", "With an empty 5f shell, the real absorption can begin far under HSE06's gap. UO₃'s begins about 1 eV under it (Wei et al., Chem. Sci. 16, 6744, 2025), and uranyl salts absorb from 2.5 eV (Skrodzki et al., Sci. Rep. 8, 11629, 2018), though our HSE06 gives UO₂F₂ a gap of 5.0 eV. If p, d or f levels of uranium form a band edge, spin–orbit coupling mixes them, which can brighten a weak or forbidden transition, though not one that parity forbids, and can shrink the spread between polarisations. r²SCAN misplaces the f levels of uranium, so the transitions from or to them are unreliable.", "Spin–orbit coupling, which is left out, narrows the least direct gap by 0.11 eV, and may move the onsets by as much. The absorption at 589 nm could then be much stronger."]}, "run_times": {"this_property": ["HSE06 single point with band energies (12 atoms, 81 k-points, bands at 7 k-points): 4.9 min on 16 vCPUs (Intel Xeon).", "r²SCAN single point with independent-particle optics (12 atoms, 90 k-points, 125 bands, k·p interpolation between the k-points): 1.7 min on 4 vCPUs (Intel Xeon).", "r²SCAN single point with independent-particle optics (12 atoms, 90 k-points, 1 k-point for the optics, 51 empty bands): 37 s on 4 vCPUs (Intel Xeon).", "Together these used 88 vCPU-minutes."]}}